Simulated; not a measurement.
{"formula": "Ba2CaF6", "space_group": "Immm", "property": "point defect", "of": {"defect": "Ca vacancy"}, "method": {"name": "r²SCAN supercell at one k-point, searched from several starting structures in PBEsol, corrected for its size, and set against HSE06's band edges", "program": "VASP 6.6.1, with our DFT code for the band edges and the permittivity, and pydefect 0.10.1 for the correction"}, "notes": ["Charges from +2 to −2 were calculated, in a supercell of 72 atoms whose images lie 10.3 Å apart. There, at one mean-value k-point, away from Γ, VASP relaxed 31 defect structures with PBEsol, and then, with r²SCAN, the best at each charge that the defect held. A relaxation stops, often at its first step in the second functional, once it is predicted to gain under 4 meV more in the first or 8 meV in the second, and that gain is counted. One that runs out of steps may have up to 50 meV left. The size correction (after Kumagai and Oba) uses a static permittivity of 7.6 to 11.1 by axis.", "Only the nearest neighbours are listed, so longer bonds may be left out.", "The remaining notes are on the crystal's structure and ground state.", "The gap of a halide in r²SCAN is typically 25 to 35% too narrow, by our tests."], "caution": "Some of these results are doubtful; see the notes after them.", "values": {"stable_charges": null, "transition_levels": null, "formation_energy_with_fermi_level_at_valence_band_top_eV": null, "formation_energy_with_fermi_level_in_mid_gap_eV": null}, "structure": {"cell": {"a": 4.219, "b": 5.993, "c": 12.493}, "sites": [["Ba", "4i", 0, 0, 0.3368], ["Ca", "2a", 0, 0, 0], ["F", "4h", 0, 0.278, 0.5], ["F", "8l", 0, 0.2347, 0.1536]], "relaxed_in": "r²SCAN", "starting_structure": "a calculated one from the Alexandria database"}, "ground_state": {"method": "r²SCAN", "program": "our DFT code", "energy_above_hull_meV_per_atom": 43, "magnetic_order": "none"}, "notes_on_the_results": {"notes": ["The band edges are HSE06's, by our DFT code, 8.7 eV apart. Aligned by the mean electrostatic potential, HSE06's valence-band top lies 1.02 eV below r²SCAN's, and its conduction-band bottom 0.39 eV above r²SCAN's, whose gap is 7.25 eV with the supercell's settings. Unless it is said below, a deep level stays put while those edges move, so its depth changes by that edge's shift.", "The defect's levels aren't settled, since at a charge of +1 a run didn't finish or didn't settle.", "The study goes on without counting those runs of the defect, so none of the numbers below is settled. As the Fermi level rises through the gap, the defect's charge goes from 0 to −1, then −2. (0/−1) isn't settled: it comes out 0.20 eV above the valence-band top and 8.46 eV below the conduction-band bottom, but would move towards the trapped hole's level by as much as that one is too deep. The crossing (0/−2) doesn't depend on that, and lies 1.59 eV above the valence-band top. (−1/−2) lies 2.98 eV above the valence-band top and 5.67 eV below the conduction-band bottom: its hole traps itself on a pair of F that were 2.95 Å apart. That comes from the closed shell's own orbital, counted from the band edge, which avoids the self-interaction that spreads such a carrier. This level moves with that edge, so HSE06's shift is no part of its depth.", "At a charge of −2, its 8 nearest F (at first 2.38 to 2.49 Å away) move about 0.4 Å outwards. At a charge of 0, one F atom nearby moves 1.4 Å towards the site, and then has 2 F at 1.59 to 1.90 Å, while one other F atom moves 1.1 Å. At a charge of −1 the defect has the trapped hole. It is shared by two F, which close from 2.95 to 2.00 Å and hold 48% of its orbital each.", "Formation energy, not settled: −1.70 eV with the Fermi level in mid-gap (3.78 eV at the valence-band top and −10.35 eV at the conduction-band bottom), under the conditions of growth that favour the defect most, with a chemical potential, counted from the element at 0 K, of −10.55 eV for Ca, in equilibrium with F₂ gas at 1000 K and 1 bar and solid CaF₂ from the Materials Project. Under the conditions that favour it least, it costs 10.37 eV more. Where the energy is below zero, the defect would form until it had moved the Fermi level. These energies put the crystal 43 meV per atom above its competing phases of other formulas, so it is taken as level with them, which narrows the chemical potentials' range or fixes them.", "At a charge of −1 the defect can capture an electron from the conduction-band bottom, which frees 5.67 eV. Its luminescence isn't settled, since its levels aren't, so these numbers are only for information. The atoms then move, by 4.2 amu^½ Å in mass-weighted distance, and give 2.75 eV to phonons, so the emission peaks at 2.92 eV. Of that relaxation, 0.57 eV is the correction for the cell's size, mostly for the ions' polarisation beyond it. The motion and its forces are only those within the cell. By the forces that set off that motion, the phonons' mean energy is 50 meV, and so the Huang–Rhys factor is 55. That makes the band 0.87 eV wide at half its height in the cold, and 1.01 eV at 300 K. The two states' parabolas cross 0.77 eV up, which is the classical barrier to capture without light. Any error in HSE06's gap passes into these energies.", "At a charge of +2 and +1 at least one starting structure didn't settle, or rearranged the whole cell, and is left out. At a charge of 0 or above, the vacancy's holes can bond the anions around it in many ways. So further starting structures brought those anions together, or moved one towards the empty site. The most promising new structures, if any, were also relaxed in r²SCAN, and count where it finds them clearly lower. A still lower one isn't ruled out.", "These further numbers aren't settled. A state at a charge of +1 isn't counted, since this method can't put a further, loosely held hole on the same footing as the trapped first one. If it is counted, then by r²SCAN's own states, at +2, +1, 0, −1 and −2, without the trapped one, (+1/0) lies 0.04 eV above the valence-band top. A carrier in a wide orbital is counted from its band edge there, and moves with it from r²SCAN to HSE06. The energy of so spread a hole depends on the cell. At its one k-point, the perfect crystal's highest filled level lies 0.01 eV below the valence-band top."], "on_the_method": {"known_error": "This sort of defect wasn't checked systematically, but donors' levels deeper than 0.1 eV were 0.4 eV from measured ones on average, and anion vacancies' 0.6 eV; formation energies were 0.5 eV off for Schottky and Frenkel pairs, nearly all in halides, and a like calculation of neutral oxygen vacancies was 0.8 eV off."}}, "run_times": {"this_property": ["Our DFT code, r²SCAN single point (9 atoms, 64 k-points): 6 s on 4 vCPUs (Intel Xeon).", "Our DFT code, HSE06 single point with band energies (9 atoms, 48 k-points, bands at 5 k-points): 29 s on 16 vCPUs (AMD EPYC).", "Our DFT code, r²SCAN single point with band energies (9 atoms, 135 k-points, bands at 4 k-points): 9 s on 4 vCPUs (Intel Xeon).", "Our DFT code, r²SCAN DFPT Γ-point phonons, permittivity and Born charges with their ground state (9 atoms, 64 k-points, further k-points of its own for the field's response): 17 s on 16 vCPUs (AMD EPYC).", "pydefect, finite-size charge corrections, 33 runs: 2 to 5 s each on 4 vCPUs, summing to 79 s.", "Its runs, timed or not, include those on the perfect crystal, and any on an element, but not those behind its hull of competing phases."]}}